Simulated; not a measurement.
{"formula": "Nb3ZnN", "space_group": "Cmcm", "property": "Bader charges", "method": {"name": "r²SCAN, with Bader's analysis of the density", "program": "our DFT code", "known_error": "In our tests on over 100 crystals, our DFT code's and VASP's mean charges of an element differed by 0.01 e in the median, and by about 0.3 e at most, in perchlorates, where our DFT code's match a calculation with all the electrons."}, "notes": ["A Bader charge is not an oxidation state: in a salt it's usually smaller, and in an alloy it also counts how the atoms share the space.", "Our own script averages the atoms' charges, and gives any maximum of the density on a bond between two like atoms of a non-metal or metalloid to those atoms.", "Electrons between the atoms, as in an electride, count as an atom's unless the density has a maximum there."], "structure": {"cell": {"a": 3.23, "b": 10.693, "c": 8.359}, "sites": [["Nb", "4c", 0, 0.0474, 0.25], ["Nb", "8f", 0, 0.3677, 0.0483], ["Zn", "4c", 0, 0.744, 0.25], ["N", "4a", 0, 0, 0]], "relaxed_in": "r²SCAN", "starting_structure": "a calculated one from the Alexandria database"}, "values": {"mean_charges_e": {"Nb": 0.94, "Zn": -1.04, "N": -1.78}, "mean_basin_volumes_Å3": {"Nb": 15.2, "Zn": 16.5, "N": 10.1}}, "ground_state": {"method": "r²SCAN", "program": "our DFT code", "energy_above_hull_meV_per_atom": 60, "magnetic_order": "none"}, "run_times": {"this_property": ["Our DFT code, r²SCAN single point with Bader charges (10 atoms, 600 k-points): 36 s on 4 vCPUs (AMD EPYC)."]}}